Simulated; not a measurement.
{"formula": "Co2Ir", "space_group": "C2/m", "property": "magnetic moments under pressure", "method": {"name": "r²SCAN, from cells of slightly less and more volume with the shape and atoms relaxed, at 0 K", "program": "dft", "known_error": "In our tests of r²SCAN on three strongly magnetic metals, the net moment's fall with pressure was within 12% of the measured one in two of them, but three times too small in YFe₂, and in 29 crystals whose d ln m/d ln V was 1 or more, another meta-GGA found no magnetic order in half, and typically differed by a factor of two in the rest."}, "notes": ["The values leave out spin–orbit coupling.", "The remaining notes are on the crystal's structure and ground state.", "r²SCAN puts the magnetic metals Cr, Fe and Co too low in energy beside many of their compounds, so one that has been made can seem unstable, most of all where that element is among its competing phases.", "The magnetic orders were compared without spin–orbit coupling, which is strong on Ir, and can change which is lowest.", "r²SCAN can give a metal moments that are too large, or that the real one lacks, and can choose the wrong order."], "caution": "The crystal's structure or ground state is in some doubt; see the notes after the results.", "values": {"log_moment_slope_with_log_volume": 0.65, "hydrostatic_bulk_modulus_GPa": 230}, "structure": {"cell": {"a": 8.138, "b": 3.68, "c": 5.185, "beta": 107.5}, "sites": [["Co", "2a", 0, 0, 0], ["Co", "2c", 0, 0, 0.5], ["Co", "4i", 0.3322, 0, 0.1625], ["Ir", "4i", 0.3375, 0, 0.6769]], "relaxed_in": "r²SCAN", "starting_structure": "a calculated one from the Alexandria database"}, "ground_state": {"method": "r²SCAN", "program": "dft", "energy_above_hull_meV_per_atom": 51, "magnetic_order": "ferromagnetic"}, "notes_on_the_results": {"notes": ["With 2% less and more volume (steps of 0.02 in ln V), and the shape and atoms relaxed, in the same magnetic order, the pressure changes by +4.77 and −4.42 GPa, which is a bulk modulus of 230 GPa. Each 1% of volume changes a by 0.32%, b by 0.32% and c by 0.34%, and the angles too.", "The integral of the spin density's size, which is 1.77 μB per atom, changes by −1.36% when squeezed and by +1.24% when stretched, so d ln m/d ln V is 0.65. The net moment changes by −0.069 and +0.061 μB per formula unit.", "The remaining notes are on the crystal's structure and ground state.", "Another structure of this formula, one from Alexandria in space group Cm, lies 30 meV per atom below the crystal."]}, "run_times": {"this_property": ["r²SCAN relaxation in a fixed cell, 9 runs (6 atoms, 1,280 k-points, spin-polarised): from 18 s to 48 s (both of those: 2 steps) on 16 vCPUs, summing to 5.2 min."]}}